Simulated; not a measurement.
{"formula": "Cs7Fe4S8", "space_group": "Cc", "property": "electric field gradients and quadrupole couplings", "method": {"name": "r²SCAN+rVV10", "program": "dft", "known_error": "In our tests on 74 crystals, none a known magnet or with a U, 83 quadrupole couplings lay typically 10% from the measured ones, but small ones can be far off, and in four salts with nearly degenerate d orbitals Fe's Mössbauer splittings were mostly 1.6 to 3 times too large."}, "notes": ["The gradients are for atoms at rest. Vzz is the tensor's principal value of largest size. A coupling is the size of eQVzz/h, for the isotope's tabulated quadrupole moment Q (Stone, IAEA, INDC(NDS)-0833, 2021). A site's number counts its element's sites in the structure's order.", "The gradients are those of the magnetic state, whose order, uneven filling of the orbitals or slight distortion can give a site a gradient or an asymmetry that the structure's symmetry forbids. Where it makes a site's atoms differ, the largest is given. An NQR line leaves out the hyperfine field of that order, which would split it.", "The remaining notes are on the crystal's structure and ground state.", "r²SCAN's large moments can open a gap in a chalcogenide or pnictide of Fe, Co or Ni that is really a metal, as FeSe is, though a real gap may also be over twice as wide.", "r²SCAN+rVV10 can choose the wrong magnetic order, or give one to a crystal that really has none.", "r²SCAN puts the magnetic metals Cr, Fe and Co too low in energy beside many of their compounds, so this crystal's energy above the hull may be too high."], "caution": "Some of these results are doubtful; see the notes after them.", "values": {"sites": {"Cs1": {"Vzz_1e21_V_per_m2": 7.64, "asymmetry": 0.32, "isotope": "133Cs", "quadrupole_coupling_size_MHz": 0.634, "highest_NQR_line_MHz": 0.134}, "Cs2": {"Vzz_1e21_V_per_m2": -12.0, "asymmetry": 0.14, "isotope": "133Cs", "quadrupole_coupling_size_MHz": 0.996, "highest_NQR_line_MHz": 0.213}, "Cs3": {"Vzz_1e21_V_per_m2": 6.16, "asymmetry": 0.76, "isotope": "133Cs", "quadrupole_coupling_size_MHz": 0.511, "highest_NQR_line_MHz": 0.103}, "Cs4": {"Vzz_1e21_V_per_m2": 6.4, "asymmetry": 0.54, "isotope": "133Cs", "quadrupole_coupling_size_MHz": 0.531, "highest_NQR_line_MHz": 0.11}, "Cs5": {"Vzz_1e21_V_per_m2": 2.4, "asymmetry": 0.14, "isotope": "133Cs", "quadrupole_coupling_size_MHz": 0.199, "highest_NQR_line_MHz": 0.043}, "Cs6": {"Vzz_1e21_V_per_m2": 3.18, "asymmetry": 0.48, "isotope": "133Cs", "quadrupole_coupling_size_MHz": 0.264, "highest_NQR_line_MHz": 0.055}, "Cs7": {"Vzz_1e21_V_per_m2": 7.82, "asymmetry": 0.26, "isotope": "133Cs", "quadrupole_coupling_size_MHz": 0.649, "highest_NQR_line_MHz": 0.138}, "Fe1": {"Vzz_1e21_V_per_m2": -9.43, "asymmetry": 0.28}, "Fe2": {"Vzz_1e21_V_per_m2": -3.81, "asymmetry": 0.08}, "Fe3": {"Vzz_1e21_V_per_m2": -9.73, "asymmetry": 0.27}, "Fe4": {"Vzz_1e21_V_per_m2": -9.59, "asymmetry": 0.28}, "S1": {"Vzz_1e21_V_per_m2": 1.85, "asymmetry": 0.65, "Vzz_axis": "towards a neighbouring Fe", "isotope": "33S", "quadrupole_coupling_size_MHz": 3.11, "highest_NQR_line_MHz": 1.66}, "S2": {"Vzz_1e21_V_per_m2": -1.41, "asymmetry": 0.83, "Vzz_axis": "at 89° to its shortest bond (to Fe)", "isotope": "33S", "quadrupole_coupling_size_MHz": 2.36, "highest_NQR_line_MHz": 1.31}, "S3": {"Vzz_1e21_V_per_m2": 2.71, "asymmetry": 0.18, "Vzz_axis": "towards a neighbouring Fe", "isotope": "33S", "quadrupole_coupling_size_MHz": 4.54, "highest_NQR_line_MHz": 2.28}, "S4": {"Vzz_1e21_V_per_m2": 2.59, "asymmetry": 0.13, "Vzz_axis": "towards a neighbouring Fe", "isotope": "33S", "quadrupole_coupling_size_MHz": 4.35, "highest_NQR_line_MHz": 2.18}, "S5": {"Vzz_1e21_V_per_m2": 2.71, "asymmetry": 0.38, "Vzz_axis": "towards a neighbouring Fe", "isotope": "33S", "quadrupole_coupling_size_MHz": 4.55, "highest_NQR_line_MHz": 2.33}, "S6": {"Vzz_1e21_V_per_m2": 2.74, "asymmetry": 0.47, "Vzz_axis": "towards a neighbouring Fe", "isotope": "33S", "quadrupole_coupling_size_MHz": 4.59, "highest_NQR_line_MHz": 2.38}, "S7": {"Vzz_1e21_V_per_m2": 3.31, "asymmetry": 0.11, "Vzz_axis": "at 39° to its shortest bond (to Fe)", "isotope": "33S", "quadrupole_coupling_size_MHz": 5.56, "highest_NQR_line_MHz": 2.78}, "S8": {"Vzz_1e21_V_per_m2": -1.86, "asymmetry": 0.69, "Vzz_axis": "at 89° to its shortest bond (to Fe)", "isotope": "33S", "quadrupole_coupling_size_MHz": 3.12, "highest_NQR_line_MHz": 1.68}}}, "structure": {"cell": {"a": 18.727, "b": 8.528, "c": 16.646, "beta": 117.3}, "sites": [["Cs", "4a", 0, 0.2264, 0], ["Cs", "4a", 0.0097, 0.228, 0.2355], ["Cs", "4a", 0.0116, 0.2546, 0.4739], ["Cs", "4a", 0.2466, 0.243, 0.0972], ["Cs", "4a", 0.2548, 0.2454, 0.3483], ["Cs", "4a", 0.2719, 0.2445, 0.6268], ["Cs", "4a", 0.2778, 0.2617, 0.8783], ["Fe", "4a", 0.0654, 0.1562, 0.7078], ["Fe", "4a", 0.0734, 0.3873, 0.8312], ["Fe", "4a", 0.453, 0.1276, 0.151], ["Fe", "4a", 0.4537, 0.3443, 0.2613], ["S", "4a", 0.0902, 0.4226, 0.7041], ["S", "4a", 0.0913, 0.1248, 0.8587], ["S", "4a", 0.1435, 0.0033, 0.6706], ["S", "4a", 0.1523, 0.4628, 0.4417], ["S", "4a", 0.3729, 0.0253, 0.5351], ["S", "4a", 0.378, 0.4995, 0.3009], ["S", "4a", 0.4277, 0.395, 0.1104], ["S", "4a", 0.4382, 0.078, 0.2817]], "relaxed_in": "r²SCAN+rVV10", "starting_structure": "a calculated one from the Materials Project"}, "ground_state": {"method": "r²SCAN+rVV10", "program": "dft", "energy_above_hull_meV_per_atom": 4, "magnetic_order": "ferrimagnetic", "kind_of_order_is_decided_in_this_method": false}, "notes_on_the_results": {"notes": ["By Löwdin's projections, S5's p orbital along the axis of Vzz holds 1.57 electrons, and the two across it 1.63 each on average; S6's p orbital along the axis of Vzz holds 1.57 electrons, and the two across it 1.63 each on average; S7's p orbital along the axis of Vzz holds 1.58 electrons, and the two across it 1.61 each on average. These counts move charge from anions to cations, so they compare only between sites with like neighbours, and to about 0.03 electron. In our tests an imbalance of under 0.2 electron followed the gradient poorly.", "Where the asymmetry is near 1, Vzz's sign and axis say little.", "The remaining notes are on the crystal's structure and ground state.", "The crystal's relaxation began in space group C2/c with 38 atoms in the primitive cell, and didn't keep that symmetry.", "The magnetic order is undecided, since the lowest states are too close to rank with confidence."]}, "run_times": {"this_property": ["r²SCAN+rVV10 single point with electric field gradients (38 atoms, 50 k-points, spin-polarised): 4.7 min on 16 vCPUs (AMD EPYC).", "r²SCAN+rVV10 single point (38 atoms, 50 k-points, spin-polarised): 5.9 min on 16 vCPUs (AMD EPYC).", "Together these used 2.8 vCPU-hours."]}}